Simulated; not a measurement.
{"material": "amorphous Si₆₀C₄₀ at 2.569 g/cm³", "family": "covalent amorphous films", "design": {"base": "Si", "second": "C", "second_percent": 40, "third": null, "third_percent": 0, "fourth": null, "fourth_percent": 0, "packing": 102}, "nominal_atomic_percent": {"C": 40.0, "Si": 60.0}, "method": "One cell of this glass, which learned potentials quenched from the melt and DFT then relaxed. One cell's values scatter about the glass's. Springs hindered gas molecules from forming while it was hot, and where there is Si they also hinder any O from bonding to C or H. The density is an input. So fast a quench leaves far more dangling bonds than a real film has, and the composition may really crystallise or unmix. VASP then calculated the cells in r²SCAN+rVV10 at one k-point, without spin. A cell counts as relaxed if no force is over 0.15 eV/Å. A learned potential proposes how the ions follow a strain or a field, and directions in which it slides are pinned. That can leave one cell's modulus a fifth too high. The moduli are Voigt's averages, an upper bound. Neighbours are counted within 0.4 Å of the sum of their covalent radii but not across four-membered rings, and their means are over the atoms other than hydrogen. The mean bond length averages each kind of bond's median, and leaves out bonds to hydrogen. The formation energy is from the elements' crystals and molecules, whose runs had their own cutoff and k-meshes, with no correction. The electrons' responses are plain r²SCAN's. The spectrum is of independent electrons on a finer mesh, with the empty bands raised by HSE06's shift. The index is at 633 nm, from ε∞ in a finite field, with that spectrum's dispersion. A defect's absorption can pull a cell's index below √ε∞.", "check_against_measurements": {"summary": "Against measurements on deposited films, at their measured densities, this method's mean error, and its root-mean-square error in a change, were: Young's modulus 15% high and 31% (9 cases, and 4 with no value); index 31% high and 76% (10 cases, and 7 with no value); dielectric constant κ 4% low and 23% (13 cases, and 1 with no value). Over amorphous materials of all sorts, they were 1% high and 2% for 50 bond lengths, and 1% high and 13% for 53 coordination numbers. The index did no better than predicting no change. No formation energy or thermal conductivity was compared.", "properties": {"Young's modulus": {"bar": "missed, with an error in a change of 31%, against a bar of 22% and 143% for predicting no change", "least_change_taken_as_resolved": "37%"}, "dielectric constant κ": {"bar": "missed, with an error in a change of 23%, against a bar of 15% and 40% for predicting no change", "least_change_taken_as_resolved": "27%"}, "mean bond length": {"bar": "missed, with an error in a change of 2.7% among films, against a bar of 2% and 22% for predicting no change", "least_change_taken_as_resolved": "4%"}, "mean coordination number": {"bar": "missed, with an error in a change of 13% (15% among films), against a bar of 10% and 69% for predicting no change", "least_change_taken_as_resolved": "17%"}}, "failed": {"refractive index": "an error in a change of 76%, against a bar of 3.5% and 18% for predicting no change"}}, "atoms_in_the_cell": {"C": 40, "Si": 60}, "density_g_per_cm3": 2.569, "youngs_modulus_gpa": 209.517, "mean_coordination": 3.88, "mean_bond_length_angstrom": 2.03, "formation_energy_ev_per_atom": 0.237, "pressure_gpa": -8.568, "static_dielectric_constant": 14.726, "refractive_index": 3.223, "bulk_modulus_gpa": 101.857, "shear_modulus_gpa": 90.53, "electronic_dielectric_constant": 10.274, "hse06_gap_between_levels_at_gamma_ev": 0.853, "failures": [], "structure_from_the_learned_potential": {"cubic_cell_side_angstrom": 11.186, "positions_angstrom": {"C": [[0.657, 10.448, 5.798], [10.977, 6.165, 1.904], [5.197, 6.365, 10.502], [1.151, 2.204, 4.65], [5.567, 11.07, 10.759], [3.579, 0.201, 4.639], [5.038, 1.483, 2.181], [9.617, 8.459, 3.825], [2.023, 10.42, 8.704], [1.98, 0.526, 2.088], [8.244, 2.256, 3.301], [6.754, 7.232, 3.139], [8.161, 3.183, 8.318], [7.342, 10.368, 2.27], [6.548, 0.767, 4.754], [9.42, 1.122, 6.247], [1.354, 8.494, 2.22], [5.815, 4.27, 3.434], [0.458, 1.384, 10.717], [8.801, 5.241, 4.093], [5.733, 9.205, 5.195], [10.458, 10.512, 8.505], [10.327, 10.739, 1.669], [3.2, 2.112, 10.826], [2.198, 5.249, 4.791], [1.971, 6.013, 0.203], [0.398, 8.605, 10.63], [4.406, 9.538, 2.297], [8.364, 1.048, 10.889], [7.457, 9.952, 8.052], [4.95, 6.105, 5.567], [3.847, 6.539, 2.468], [5.904, 3.032, 10.508], [3.418, 2.975, 6.37], [3.492, 8.422, 10.672], [7.724, 7.149, 6.26], [0.408, 2.011, 7.63], [4.913, 0.309, 7.384], [2.836, 8.295, 4.843], [4.668, 8.435, 7.647]], "Si": [[2.082, 0.644, 0.18], [3.554, 4.906, 6.081], [4.412, 7.924, 5.816], [3.073, 2.008, 4.832], [10.194, 9.14, 9.724], [7.357, 10.808, 0.259], [0.17, 1.083, 5.921], [6.925, 3.276, 6.75], [8.197, 7.074, 4.367], [1.731, 3.334, 7.313], [9.831, 4.642, 5.663], [7.803, 5.024, 8.748], [2.864, 4.977, 3.002], [9.1, 9.836, 2.587], [4.764, 2.204, 7.396], [6.784, 0.963, 2.983], [7.374, 2.036, 9.651], [9.449, 5.19, 2.255], [0.776, 1.818, 2.896], [3.775, 0.12, 2.771], [7.493, 3.906, 3.774], [1.458, 6.976, 5.063], [4.246, 3.106, 9.489], [6.463, 7.732, 11.025], [7.896, 9.077, 9.76], [4.962, 1.648, 0.302], [4.44, 3.098, 3.128], [6.104, 9.088, 3.206], [1.183, 4.852, 1.464], [4.198, 7.354, 9.158], [9.197, 6.357, 7.232], [3.135, 5.137, 8.477], [9.684, 2.712, 7.245], [6.21, 0.107, 8.776], [6.518, 5.679, 6.582], [1.165, 5.156, 9.822], [1.449, 3.036, 10.909], [0.871, 10.212, 1.801], [0.073, 7.531, 6.914], [6.616, 8.718, 6.842], [7.425, 6.33, 1.47], [0.522, 0.687, 8.947], [3.686, 6.705, 0.478], [6.406, 4.906, 10.786], [3.581, 10.168, 7.615], [10.28, 9.247, 5.537], [0.711, 9.686, 7.585], [9.098, 10.626, 7.195], [9.751, 2.694, 2.197], [4.843, 9.429, 0.351], [9.993, 1.066, 0.501], [5.358, 6.043, 3.609], [3.116, 8.235, 2.943], [0.057, 7.503, 3.244], [0.865, 4.038, 5.289], [0.763, 7.356, 0.728], [2.003, 9.52, 10.363], [8.014, 1.67, 5.141], [2.492, 10.07, 5.465], [5.246, 11.034, 5.527]]}}, "structure_relaxed_by_dft": {"cubic_cell_side_angstrom": 11.186, "positions_angstrom": {"C": [[0.654, 10.427, 5.794], [10.96, 6.176, 1.906], [5.195, 6.356, 10.518], [1.138, 2.212, 4.652], [5.565, 11.062, 10.734], [3.569, 0.186, 4.633], [5.053, 1.477, 2.171], [9.619, 8.469, 3.832], [2.02, 10.406, 8.68], [1.988, 0.572, 2.075], [8.246, 2.257, 3.307], [6.75, 7.238, 3.129], [8.17, 3.196, 8.312], [7.34, 10.363, 2.244], [6.55, 0.74, 4.745], [9.422, 1.106, 6.255], [1.356, 8.52, 2.222], [5.831, 4.273, 3.424], [0.455, 1.385, 10.705], [8.8, 5.24, 4.113], [5.718, 9.19, 5.183], [10.449, 10.508, 8.521], [10.336, 10.794, 1.711], [3.207, 2.086, 10.798], [2.207, 5.252, 4.81], [1.975, 5.994, 0.228], [0.399, 8.579, 10.615], [4.396, 9.543, 2.284], [8.36, 1.039, 10.875], [7.45, 9.953, 8.049], [4.955, 6.093, 5.585], [3.85, 6.535, 2.473], [5.907, 3.042, 10.518], [3.444, 2.961, 6.356], [3.491, 8.403, 10.661], [7.72, 7.176, 6.261], [0.425, 2.012, 7.622], [4.911, 0.308, 7.366], [2.839, 8.289, 4.833], [4.659, 8.43, 7.647]], "Si": [[2.078, 0.626, 0.161], [3.56, 4.904, 6.083], [4.405, 7.905, 5.814], [3.086, 1.997, 4.816], [10.182, 9.152, 9.755], [7.367, 10.788, 0.22], [0.166, 1.07, 5.921], [6.974, 3.284, 6.703], [8.19, 7.082, 4.377], [1.762, 3.327, 7.296], [9.836, 4.666, 5.67], [7.771, 5.032, 8.746], [2.859, 4.975, 3.012], [9.096, 9.871, 2.605], [4.811, 2.206, 7.378], [6.789, 0.955, 2.977], [7.375, 2.025, 9.641], [9.422, 5.205, 2.267], [0.781, 1.923, 2.872], [3.788, 0.124, 2.767], [7.49, 3.889, 3.859], [1.465, 6.984, 5.056], [4.283, 3.089, 9.469], [6.478, 7.735, 11.04], [7.895, 9.027, 9.725], [4.987, 1.641, 0.3], [4.452, 3.097, 3.11], [6.101, 9.094, 3.199], [1.161, 4.848, 1.5], [4.235, 7.363, 9.173], [9.194, 6.389, 7.242], [3.122, 5.08, 8.489], [9.7, 2.701, 7.26], [6.206, 0.119, 8.761], [6.525, 5.694, 6.632], [1.132, 5.188, 9.836], [1.437, 3.046, 10.874], [0.859, 10.256, 1.894], [0.067, 7.521, 6.912], [6.606, 8.721, 6.831], [7.396, 6.275, 1.467], [0.521, 0.685, 8.941], [3.684, 6.693, 0.498], [6.397, 4.893, 10.814], [3.586, 10.171, 7.6], [10.261, 9.233, 5.548], [0.689, 9.67, 7.589], [9.097, 10.627, 7.21], [9.737, 2.749, 2.177], [4.842, 9.433, 0.347], [9.983, 1.122, 0.505], [5.368, 6.042, 3.622], [3.123, 8.239, 2.94], [0.054, 7.509, 3.245], [0.858, 4.048, 5.296], [0.755, 7.354, 0.731], [2.006, 9.515, 10.355], [8.017, 1.639, 5.137], [2.494, 10.06, 5.452], [5.243, 11.021, 5.512]]}}, "run_times": ["melt and quenches on learned NEPs in LAMMPS, and an anneal on PET-MAD-S 1.6, 6 runs (100 atoms): 2,850 to 3,873 s each on 4 vCPUs (AMD EPYC, Intel Xeon).", "r²SCAN+rVV10 relaxation in VASP, 6 runs (100 atoms): 194 to 805 s each on 16 vCPUs (AMD EPYC, Intel Xeon).", "r²SCAN response to a field in VASP, 3 runs (100 atoms): 618 to 1,530 s each on 16 vCPUs (AMD EPYC, Intel Xeon).", "r²SCAN+rVV10 force constants in VASP, 3 runs (100 atoms): 358 to 576 s each on 16 vCPUs (AMD EPYC, Intel Xeon).", "r²SCAN+rVV10 elastic constants in VASP, 6 runs (100 atoms): 409 to 1,046 s each on 16 vCPUs (AMD EPYC, Intel Xeon).", "HSE06 levels in VASP, 4 runs (100 atoms): 73 to 770 s each on 16 vCPUs (AMD EPYC, Intel Xeon).", "r²SCAN optical spectrum in VASP, 4 runs (100 atoms): 283 to 611 s each on 16 vCPUs (AMD EPYC, Intel Xeon).", "r²SCAN response to a field in VASP, with no result: 75 s on 16 vCPUs (AMD EPYC)."]}